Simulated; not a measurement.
{"material": "amorphous La₆₈Hf₂₄Si₈ oxide", "family": "amorphous high-κ oxides", "design": {"base": "La", "second": "Hf", "second_percent": 24, "third": "Si", "third_percent": 8, "fourth": null, "fourth_percent": 0, "nitrogen": 0}, "nominal_atomic_percent": {"Hf": 9.02, "La": 25.56, "O": 62.41, "Si": 3.01}, "method": "The learned potential PET-MAD-S 1.6 cooled 6 melts of about 100 atoms (starting temperature 4200 to 4500 K) at 91 to 99 K/ps, with its pressure corrected to DFT's, to 45% of their starting temperature, and then to 300 K in a few ps. r²SCAN+rVV10 then relaxed each glass's atoms and volume at 0 K. Springs kept the hot anions from pairing. So fast a quench leaves more disorder than a real glass has, and the composition may really crystallise or unmix. VASP then calculated the cells in r²SCAN+rVV10 at one k-point, without spin. A cell counts as relaxed if no force is over 0.15 eV/Å. A learned potential proposes how the ions follow a strain or a field, and directions in which it slides are pinned. That can leave one cell's modulus a fifth too high. The moduli are Voigt's averages, an upper bound. Neighbours are counted within 1.32 times the cation's usual distance to its three nearest anions, and their means are over the cations. The mean bond length averages each kind of bond's median. The formation energy is from the elements' crystals and molecules, whose runs had their own cutoff and k-meshes, with no correction. The electrons' responses are plain r²SCAN's. The spectrum is of independent electrons on a finer mesh, with the empty bands raised by HSE06's shift. Tauc's line is fitted where α is 30,000 to 200,000 per cm, and no gap is given where it ends well below the cells' lowest transitions. The index is at 633 nm, from ε∞ in a finite field, with that spectrum's dispersion.", "check_against_measurements": {"summary": "Against measurements on dense films and bulk glasses of oxides and oxynitrides, this method's mean error, and its root-mean-square error in a change, were: density 1% low and 5% (45 cases); Young's modulus 18% low and 21% (29 cases); index 1% high and 3% (34 cases); dielectric constant κ 3% low and 37% (76 cases); Tauc gap 13% low and 23% (31 cases, and 1 with no value). Over amorphous materials of all sorts, they were 1% high and 2% for 50 bond lengths, and 1% high and 13% for 53 coordination numbers. No formation energy or thermal conductivity was compared.", "properties": {"density": {"bar": "met", "least_change_taken_as_resolved": "12%"}, "Young's modulus": {"bar": "missed, with an error in a change of 21% (23% among films), against a bar of 11% and 64% for predicting no change", "least_change_taken_as_resolved": "26%"}, "refractive index": {"bar": "missed, with an error in a change of 4.1% among films, against a bar of 3.5% and 19% for predicting no change", "least_change_taken_as_resolved": "7%"}, "dielectric constant κ": {"bar": "missed, with an error in a change of 37% (45% among films), against a bar of 15% and 90% for predicting no change", "least_change_taken_as_resolved": "57%"}, "Tauc gap": {"bar": "missed, with an error in a change of 23%, against a bar of 9% and 39% for predicting no change", "least_change_taken_as_resolved": "26%"}, "mean bond length": {"bar": "missed, with an error in a change of 2.7% among films, against a bar of 2% and 22% for predicting no change", "least_change_taken_as_resolved": "4%"}, "mean coordination number": {"bar": "missed, with an error in a change of 13% (15% among films), against a bar of 10% and 69% for predicting no change", "least_change_taken_as_resolved": "17%"}}}, "known_limit": "In the comparison with measurements, five of nine films with much La or Zr had a calculated κ of 1.6 to 1.8 times the measured one, though two of LaLuO₃ had a third too little. So a rise in κ that comes from adding either may not be real.", "density_g_per_cm3": {"mean": 6.643, "standard_error": 0.067, "cells": 6}, "youngs_modulus_gpa": {"mean": 89.022, "standard_error": 3.369, "cells": 6}, "refractive_index": {"mean": 2.017, "standard_error": 0.009, "cells": 4}, "static_dielectric_constant": {"mean": 21.081, "standard_error": 0.977, "cells": 4}, "tauc_gap_ev": {"mean": 5.276, "standard_error": 0.072, "cells": 4}, "mean_coordination": {"mean": 6.341, "standard_error": 0.056, "cells": 6}, "mean_bond_length_angstrom": {"mean": 2.346, "standard_error": 0.003, "cells": 6}, "formation_energy_ev_per_atom": {"mean": -3.691, "standard_error": 0.006, "cells": 6}, "reuss_lower_bound_on_youngs_modulus_gpa": 78.225, "neighbours": {"Hf": {"O": {"number": 5.815, "median_distance_angstrom": 2.074}}, "La": {"O": {"number": 6.799, "median_distance_angstrom": 2.477}}, "O": {"Hf": {"number": 0.837, "median_distance_angstrom": 2.074}, "La": {"number": 2.792, "median_distance_angstrom": 2.477}, "Si": {"number": 0.192, "median_distance_angstrom": 1.639}}, "Si": {"O": {"number": 4.0, "median_distance_angstrom": 1.639}}}, "spectrum": {"note": "Near and below the gap it includes the defect states that so fast a quench leaves.", "photon_energy_ev": [4.3, 4.8, 5.3, 5.8, 6.3, 6.8, 7.3, 7.8, 8.3], "epsilon_2": [0.0, 0.002, 0.071, 0.366, 1.276, 2.956, 4.373, 4.517, 4.387]}, "notes_on_the_results": {"remarks": ["HSE06's highest filled and lowest empty levels at Γ, which may be a defect's, lie 4.62, 5.09, 4.66, 4.96 eV apart in the cells. It puts the six levels on each side of the gap 1.10 eV further apart, on average, than r²SCAN does.", "Tauc's line is fitted to the cells' mean r²SCAN spectrum of independent electrons, raised by that much, where α is 30,000 to 200,000 cm⁻¹. α first reaches 10,000 cm⁻¹ at 5.40 eV and 100,000 cm⁻¹ at 6.10 eV.", "The cells' own indices are 2.036, 2.008, 1.996, 2.029, and those cells' mean density is 6.603 g/cm³."]}, "run_times": ["melt and quench on the learned potential PET-MAD-S 1.6 (with VASP's single points, to correct its pressure), 6 runs (96 to 101 atoms): 10,901 to 15,154 s each on 4 vCPUs (AMD EPYC).", "r²SCAN+rVV10 relaxation in VASP, 6 runs (96 to 101 atoms): 840 to 1,819 s each on 16 vCPUs (AMD EPYC).", "r²SCAN response to a field in VASP, 4 runs (101 atoms): 2,011 to 5,510 s each on 16 vCPUs (AMD EPYC, Intel Xeon).", "r²SCAN+rVV10 force constants in VASP, 4 runs (101 atoms): 1,359 to 2,274 s each on 16 vCPUs (AMD EPYC, Intel Xeon).", "r²SCAN+rVV10 elastic constants in VASP, 6 runs (96 to 101 atoms): 1,821 to 5,592 s each on 16 vCPUs (AMD EPYC, Intel Xeon).", "HSE06 levels in VASP, 4 runs (101 atoms): 359 to 622 s each on 16 vCPUs (AMD EPYC, Intel Xeon).", "r²SCAN optical spectrum in VASP, 4 runs (101 atoms): 1,733 to 1,915 s each on 16 vCPUs (AMD EPYC)."]}